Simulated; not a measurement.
{"formula": "AgGaTe2", "space_group": "P-4m2", "property": "Bader charges", "method": {"name": "r²SCAN+rVV10, with Bader's analysis of the density", "program": "our DFT code", "known_error": "In our tests on over 100 crystals, our DFT code's and VASP's mean charges of an element differed by 0.01 e in the median, and by about 0.3 e at most, in perchlorates, where our DFT code's match a calculation with all the electrons."}, "notes": ["A Bader charge is not an oxidation state: in a salt it's usually smaller, and in an alloy it also counts how the atoms share the space.", "Our own script averages the atoms' charges, and gives any maximum of the density on a bond between two like atoms of a non-metal or metalloid to those atoms.", "The values leave out spin–orbit coupling.", "The remaining notes are on the crystal's structure and ground state.", "r²SCAN+rVV10 puts Cu's and Ag's filled d levels too high, so such a compound's gap is typically 0.6 to 1.1 eV too narrow, and can close."], "values": {"mean_charges_e": {"Ag": 0.13, "Ga": 0.72, "Te": -0.42}, "mean_basin_volumes_Å3": {"Ag": 24.8, "Ga": 18.5, "Te": 38.7}}, "structure": {"cell": {"a": 4.306, "c": 6.51}, "sites": [["Ag", "1a", 0, 0, 0], ["Ga", "1c", 0.5, 0.5, 0.5], ["Te", "2g", 0, 0.5, 0.262]], "relaxed_in": "r²SCAN+rVV10", "starting_structure": "a calculated one from the Materials Project"}, "ground_state": {"method": "r²SCAN+rVV10", "program": "our DFT code", "energy_above_hull_meV_per_atom": 32, "magnetic_order": "none"}, "notes_on_the_results": {"notes": ["The remaining notes are on the crystal's structure and ground state.", "The crystal lies 32 meV per atom above another structure of this formula, a measured one (COD 1509354) in space group I-42d."]}, "run_times": {"this_property": ["Our DFT code, r²SCAN+rVV10 single point with Bader charges (4 atoms, 1,694 k-points): 26 s on 4 vCPUs (AMD EPYC)."]}}